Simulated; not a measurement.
{"formula": "CH3EuO7S", "space_group": "P4_1", "property": "band gap and magnetic moments under pressure", "method": {"name": "r²SCAN+rVV10, from cells of slightly less and more volume with the shape and atoms relaxed, at 0 K", "program": "dft", "known_error": "In our tests of r²SCAN on nine mostly stiff crystals without moments, the gap's dE/d ln V was on average 1.0 eV from the measured one and its dE/dP 7 meV per GPa, though a soft crystal's error per GPa can be many times that, and those tests say nothing of a magnet's slopes."}, "notes": ["The remaining notes are on the crystal's structure and ground state.", "r²SCAN puts Eu's filled 4f levels too high, which narrows the gap of a compound of divalent Eu or closes it, and its volume can be 5% too small. It also binds trivalent Eu too weakly, by about 0.6 eV for each Eu atom beyond its usual error, in our test against measurement.", "Beside the open 4f shell of trivalent Ce, Eu or Yb, the gap in r²SCAN+rVV10 usually opens at the 4f levels, and was 4 to 8 times too narrow in our tests on five oxides.", "r²SCAN+rVV10 can choose the wrong magnetic order, or give one to a crystal that really has none."], "caution": "The crystal's structure or ground state is in some doubt; see the notes after the results.", "structure": {"cell": {"a": 6.905, "c": 11.47}, "sites": [["Eu", "4a", 0.1213, 0.3785, 0], ["H", "4a", 0.0458, 0.8724, 0.043], ["H", "4a", 0.1789, 0.6074, 0.2224], ["H", "4a", 0.3879, 0.5524, 0.1798], ["C", "4a", 0.1301, 0.8757, 0.9621], ["S", "4a", 0.2251, 0.386, 0.6885], ["O", "4a", 0.037, 0.8223, 0.668], ["O", "4a", 0.0962, 0.385, 0.7905], ["O", "4a", 0.1102, 0.4225, 0.5829], ["O", "4a", 0.1741, 0.7182, 0.9135], ["O", "4a", 0.1986, 0.6798, 0.4229], ["O", "4a", 0.257, 0.5833, 0.1533], ["O", "4a", 0.3748, 0.5403, 0.7019]], "relaxed_in": "r²SCAN+rVV10", "starting_structure": "a measured one from the Crystallography Open Database"}, "values": {"gap_slope_with_pressure_meV_per_GPa": 27.6, "gap_slope_with_log_volume_eV": -1.69, "least_direct_gap_slope_with_log_volume_eV": -1.73, "log_moment_slope_with_log_volume": 0.18, "hydrostatic_bulk_modulus_GPa": 61.5}, "ground_state": {"method": "r²SCAN+rVV10", "program": "dft", "energy_above_hull_meV_per_atom": 43, "band_gap_eV": 0.44, "magnetic_order": "ferromagnetic"}, "notes_on_the_results": {"notes": ["With 2% less and more volume (steps of 0.02 in ln V), and the shape and atoms relaxed, in the same magnetic order, the pressure changes by +1.31 and −1.15 GPa, which is a bulk modulus of 61.5 GPa. Each 1% of volume changes a by 0.29% and c by 0.42%.", "The r²SCAN+rVV10 gap changes by +34 meV when squeezed and by −34 meV when stretched, so dE/d ln V is −1.69 eV and dE/dP is 27.6 meV per GPa.", "The least direct gap changes by +34 meV when squeezed and by −35 meV when stretched, so its dE/d ln V is −1.73 eV and its dE/dP is 28.1 meV per GPa.", "The integral of the spin density's size, which is 0.49 μB per atom, changes by −0.34% when squeezed and by +0.36% when stretched, so d ln m/d ln V is 0.18. The net moment doesn't change.", "The remaining notes are on the crystal's structure and ground state.", "Its Eu has a moment of about 6 μB, which marks it as trivalent, or nearly so. The real trivalent ion has no moment in its ground state, since its orbital moment, which is left out here, cancels its spin. r²SCAN+rVV10 also puts its one empty majority-spin 4f level at or just above the Fermi level, which closes any real gap or makes it far too narrow."]}, "run_times": {"this_property": ["r²SCAN+rVV10 relaxation in a fixed cell, 5 runs (52 atoms, 72 k-points, spin-polarised): from 66 s (4 steps) to 8.1 min (8 steps) on 16 vCPUs, summing to 25 min.", "r²SCAN+rVV10 single point with band energies, 3 runs (52 atoms, 72 k-points, spin-polarised): from 37 s to 79 s (both of those: bands at 23 k-points) on 16 vCPUs, summing to 2.5 min.", "Together these used 7.2 vCPU-hours."]}}